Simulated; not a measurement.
{"formula": "RbSm2CuS4", "space_group": "Cmcm", "property": "phonon spectrum", "method": {"name": "harmonic phonons by finite displacements in r²SCAN", "program": "Our DFT code for the forces and phonopy 4.13 for the interpolation, with our own scripts for the force constants and sums", "known_error": "In our tests of r²SCAN on insulators without moments, the highest optical frequency at Γ, without any longitudinal shift, was typically 1.3% from the measured one (91 crystals) and the entropy at 298 K 1.2% (62), with nine in ten within about 6 and 4%, but one soft polar mode was 30% too low."}, "notes": ["The force constants are from frozen waves at 6 distinct wavevectors, on a superlattice that is at least 8 Å across.", "The LO–TO splitting is from Born charges and ε∞ found by perturbation theory in our DFT code with r²SCAN.", "The optical frequencies at Γ are without the shift of the longitudinal modes.", "On a superlattice under 10 Å across the displacements may be off by 5% or more, since it has few of the long waves on which they rest.", "The sums over the modes are given whether or not the crystal survives to each temperature, and leave out anharmonicity and thermal expansion.", "The sums also lack the part of the 4f electrons that are held in the core.", "An instability between the calculated wavevectors could be missed, as could a weak one to a uniform strain.", "The Debye temperature is that of a Debye spectrum with the same mean frequency, and can lie far from the usual one, which rests on the sound waves.", "The dispersion's lines are in the reciprocal axes of the conventional cell, and run from Γ up to the wave that doubles the primitive cell. A point with * is interpolated, which is least sure for the lowest branches, and can make a real mode imaginary. At ζ = 0 the longitudinal modes have their shift for that direction. On a superlattice under 10 Å across, a low mode with * can be off by half or more, as one was in our test of HfVGe.", "Wavevectors q are in the reciprocal axes of the conventional cell. After ≡ comes the shortest equivalent one.", "Our tests of these vibrations against measurement had no crystal with a partly filled 4f shell in the core.", "The remaining notes are on the crystal's structure and ground state.", "Sm is calculated as trivalent, with its 4f electrons held in the core, so their moment and levels are left out. Its PAW file is pslibrary's, regenerated with an added f projector that was set by agreement with VASP.", "Sm's empty 4f level may really lie below the conduction band, and narrow the gap.", "r²SCAN puts Cu's and Ag's filled d levels too high, so such a compound's gap is typically 0.6 to 1.1 eV too narrow, and can close."], "values": {"has_imaginary_modes": false, "highest_frequency_cm-1": 330, "optical_frequencies_at_gamma_cm-1": [40, 47, 57, 70, 70, 73, 75, 78, 79, 87, 87, 88, 89, 97, 105, 113, 115, 120, 122, 124, 132, 133, 137, 178, 179, 211, 212, 214, 217, 222, 224, 231, 235, 237, 239, 241, 247, 253, 253, 267, 289, 303, 313, 321, 324], "highest_longitudinal_frequency_at_gamma_cm-1": 326, "frequencies_at_zone_boundary_cm-1": {"q = (0, 0, 1/2)": [26, 26, 29, 29, 52, 52, 67, 67, 73, 73, 77, 77, 84, 84, 87, 87, 106, 106, 114, 114, 120, 120, 133, 133, 135, 135, 178, 178, 214, 214, 216, 216, 223, 223, 237, 237, 239, 239, 246, 246, 260, 260, 296, 296, 313, 313, 322, 322], "q = (1, 0, 0) ≡ (0, 1, 0)": [40, 55, 56, 59, 63, 63, 65, 66, 68, 70, 71, 71, 83, 84, 85, 94, 95, 102, 113, 114, 114, 115, 126, 128, 133, 133, 183, 184, 206, 213, 218, 223, 228, 231, 231, 234, 237, 242, 242, 250, 251, 271, 289, 290, 303, 309, 323, 330], "q = (1, 0, 1/2) ≡ (0, 1, 1/2)": [45, 45, 57, 57, 61, 61, 64, 64, 71, 71, 74, 74, 84, 84, 96, 96, 101, 101, 105, 105, 114, 114, 123, 123, 136, 136, 183, 183, 209, 209, 224, 224, 228, 228, 230, 230, 240, 240, 248, 248, 260, 260, 294, 294, 302, 302, 327, 327], "q = (1/2, 1/2, 0)": [65, 66, 73, 75, 75, 79, 83, 83, 89, 90, 90, 92, 95, 97, 101, 106, 109, 111, 112, 114, 115, 120, 124, 128, 142, 148, 207, 211, 220, 221, 227, 228, 233, 234, 237, 241, 244, 246, 248, 249, 264, 264, 266, 276, 303, 305, 306, 313], "q = (1/2, 1/2, 1/2)": [65, 65, 74, 74, 78, 78, 80, 80, 90, 90, 94, 94, 98, 98, 102, 102, 109, 109, 112, 112, 117, 117, 126, 126, 145, 145, 207, 207, 226, 226, 228, 228, 229, 229, 237, 237, 245, 245, 250, 250, 259, 259, 286, 286, 292, 292, 314, 314]}, "dispersion_cm-1": {"(ζ, 0, 0)": {"ζ = 0": [0, 0, 0, 40, 47, 57, 70, 70, 75, 75, 78, 79, 87, 87, 88, 89, 97, 105, 113, 115, 120, 122, 124, 132, 133, 137, 179, 211, 212, 213, 214, 222, 224, 231, 235, 237, 239, 241, 247, 253, 253, 267, 285, 289, 303, 313, 321, 324], "ζ = 1/2*": [65, 65, 74, 76, 78, 80, 81, 84, 86, 88, 91, 95, 95, 97, 103, 107, 108, 110, 112, 112, 115, 116, 124, 135, 143, 146, 208, 214, 216, 219, 227, 228, 234, 235, 235, 241, 244, 247, 248, 249, 264, 264, 265, 278, 303, 305, 306, 313], "ζ = 1": [40, 55, 56, 59, 63, 63, 65, 66, 68, 70, 71, 71, 83, 84, 85, 94, 95, 102, 113, 114, 114, 115, 126, 128, 133, 133, 183, 184, 206, 213, 218, 223, 228, 231, 231, 234, 237, 242, 242, 250, 251, 271, 289, 290, 303, 309, 323, 330]}, "(0, ζ, 0)": {"ζ = 0": [0, 0, 0, 40, 47, 57, 70, 70, 73, 75, 78, 79, 87, 87, 88, 89, 98, 105, 115, 116, 120, 122, 124, 132, 137, 138, 178, 179, 211, 214, 217, 222, 224, 231, 235, 237, 239, 241, 243, 253, 253, 266, 289, 294, 303, 313, 324, 324], "ζ = 1/2*": [26, 33, 48, 49, 53, 60, 64, 67, 72, 73, 73, 76, 85, 85, 86, 92, 99, 107, 110, 114, 119, 125, 126, 129, 131, 135, 180, 181, 210, 217, 218, 218, 227, 231, 235, 236, 237, 239, 242, 253, 253, 269, 289, 292, 303, 310, 323, 327], "ζ = 1": [40, 55, 56, 59, 63, 63, 65, 66, 68, 70, 71, 71, 83, 84, 85, 94, 95, 102, 113, 114, 114, 115, 126, 128, 133, 133, 183, 184, 206, 213, 218, 223, 228, 231, 231, 234, 237, 242, 242, 250, 251, 271, 289, 290, 303, 309, 323, 330]}, "(0, 0, ζ)": {"ζ = 0": [0, 0, 0, 41, 47, 57, 70, 70, 73, 75, 78, 82, 87, 87, 88, 89, 97, 105, 113, 115, 121, 122, 132, 132, 133, 137, 178, 179, 212, 214, 217, 217, 222, 224, 231, 237, 239, 241, 247, 250, 253, 267, 289, 303, 310, 313, 321, 326], "ζ = 1/4*": [14, 15, 27, 37, 40, 62, 69, 71, 71, 76, 76, 77, 82, 87, 88, 88, 104, 105, 111, 118, 119, 121, 133, 133, 134, 137, 178, 178, 213, 215, 216, 217, 222, 224, 233, 238, 239, 240, 247, 248, 256, 264, 291, 301, 311, 314, 321, 325], "ζ = 1/2": [26, 26, 29, 29, 52, 52, 67, 67, 73, 73, 77, 77, 84, 84, 87, 87, 106, 106, 114, 114, 120, 120, 133, 133, 135, 135, 178, 178, 214, 214, 216, 216, 223, 223, 237, 237, 239, 239, 246, 246, 260, 260, 296, 296, 313, 313, 322, 322]}}, "density_of_states": {"bin_width_cm-1": 20, "percent_of_modes": [0, 1, 3, 13, 14, 14, 8, 1, 0, 1, 6, 14, 10, 3, 5, 5, 1]}, "mean_frequency_cm-1": 166, "mean_frequency_by_element_cm-1": {"Rb": 84, "Sm": 109, "Cu": 112, "S": 228}, "debye_temperature_of_the_mean_frequency_K": 318, "widest_gap_cm-1": 30, "branch_groups": [{"branches": 26, "range_cm-1": [0, 148], "kinetic_energy_percent": {"Sm": 42, "Rb": 23, "Cu": 21, "S": 15}}, {"branches": 22, "range_cm-1": [178, 330], "kinetic_energy_percent": {"S": 92}}], "zero_point_energy_meV_per_atom": 30.8, "vibrational_free_energy_meV_per_atom": {"50 K": 30, "100 K": 26, "200 K": 5, "298 K": -26, "600 K": -164, "1000 K": -407}, "vibrational_entropy_J_per_K_mol_atoms": {"50 K": 4.3, "100 K": 12.6, "200 K": 25.9, "298 K": 34.9, "600 K": 51.8, "1000 K": 64.4}, "isochoric_heat_capacity_J_per_K_mol_atoms": {"50 K": 8.2, "100 K": 15.9, "200 K": 21.7, "298 K": 23.4, "600 K": 24.5, "1000 K": 24.8}, "isochoric_specific_heat_at_298_K_J_per_g_K": 0.324, "mean_on_site_force_constant_N_per_m": {"Rb": 39, "Sm": 128, "Cu": 55, "S": 106}, "rms_displacement_along_one_axis_at_298_K_Å": {"Rb": 0.123, "Sm": 0.086, "Cu": 0.115, "S": 0.093}, "rms_displacement_along_one_axis_at_0_K_Å": {"Rb": 0.05, "Sm": 0.035, "Cu": 0.052, "S": 0.052}, "rms_displacement_by_axis_at_298_K_Å": {"Rb": {"a": 0.112, "b": 0.11, "c": 0.144}, "Sm": {"a": 0.08, "b": 0.089, "c": 0.088}, "Cu": {"a": 0.124, "b": 0.116, "c": 0.103}, "S": {"a": 0.086, "b": 0.095, "c": 0.098}}}, "structure": {"cell": {"a": 4.04, "b": 13.947, "c": 13.92}, "sites": [["Rb", "4c", 0, 0.1059, 0.25], ["Sm", "8f", 0, 0.3654, 0.0615], ["Cu", "4c", 0, 0.8346, 0.25], ["S", "4a", 0, 0, 0], ["S", "4c", 0, 0.4236, 0.25], ["S", "8f", 0, 0.2605, 0.6118]], "relaxed_in": "r²SCAN", "starting_structure": "a measured one from the Crystallography Open Database"}, "ground_state": {"method": "r²SCAN", "program": "our DFT code", "energy_above_hull_meV_per_atom": 0, "magnetic_order_without_4f_moments": "none"}, "notes_on_the_results": {"notes": ["The zone's boundary is listed only where a wave doubles the cell. The softest mode there has 56% of its kinetic energy on Sm, 22% on S and 13% on Rb, and moves the atoms mostly along b."]}, "run_times": {"this_property": ["Our DFT code, r²SCAN single point, 71 runs: from 17 s (16 atoms, 64 k-points) to 77 s (32 atoms, 32 k-points) on 16 vCPUs, summing to 48 min.", "Our DFT code, r²SCAN DFPT permittivity and Born charges with their ground state (16 atoms, 80 k-points, 320-point k-mesh for the field's response in a reduced basis): 5.2 min on 16 vCPUs (AMD EPYC).", "phonopy, phonon spectrum and thermal properties from given force constants (16 atoms): 5 s on 4 vCPUs (AMD EPYC).", "phonopy, phonon density of states from given force constants (16 atoms): 3 s on 4 vCPUs (AMD EPYC).", "phonopy, phonon dispersion from given force constants (16 atoms): 2 s on 4 vCPUs (AMD EPYC).", "Together these used 14 vCPU-hours."]}}